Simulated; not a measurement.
{"formula": "CuNiCr2O8", "space_group": "C2/m", "property": "effective masses", "method": {"name": "r²SCAN+U without spin–orbit coupling or phonons, as the bare bands' conductivity masses, averaged over each edge's carriers at 300 K", "program": "The DFT code and BoltzTraP2 26.3.1"}, "notes": ["A carrier's mass is the harmonic mean over directions.", "The distance to the next band is the least at one k-point, among the states within 0.1 eV of the edge.", "The moments are held in their order, which a real crystal may have lost at 300 K. Another order, even of nearly the same energy, can halve or double a heavy mass.", "These masses can depend strongly on the U, and with the same U two codes differed by a quarter in one of our tests. Real carriers in such a crystal may hop as small polarons, which are left out.", "The remaining notes are on the crystal's structure and ground state.", "r²SCAN binds monovalent Cu in oxides too weakly against divalent Cu and the metal, by about 0.1 eV for each Cu atom in our test against measurement. So it makes Cu₂O unstable against CuO and Cu, though the real one is stable.", "r²SCAN+U can choose the wrong magnetic order, or give one to a crystal that really has none."], "caution": "Some of these results are doubtful; see the notes after them.", "structure": {"cell": {"a": 8.109, "b": 5.484, "c": 6.305, "beta": 92.02}, "sites": [["Cu", "2a", 0, 0, 0], ["Ni", "2c", 0, 0, 0.5], ["Cr", "4i", 0.354, 0, 0.2566], ["O", "4i", 0.2321, 0, 0.0448], ["O", "4i", 0.244, 0, 0.4637], ["O", "8j", 0.0282, 0.2486, 0.7424]], "relaxed_in": "r²SCAN+U (U = 2.4 eV on Ni and 1 eV on Cr)", "starting_structure": "a calculated one, made by putting other elements into a structure from the Materials Project or the Crystallography Open Database and relaxing it with the learned potential PET-OMat"}, "values": {"electron_mass_mₑ": 5.3, "electron_masses_by_direction_mₑ": {"along b": 4.5, "at 37° from the normal to the ab plane": 4.9, "at 37° from a": 7.3}, "electron_density_of_states_mass_mₑ": 4.1, "effective_density_of_conduction_states_at_300_K_per_cm3": 2.1e+20, "distance_to_the_next_conduction_band_of_its_spin_eV": 0.98, "hole_mass_mₑ": 3.5, "hole_masses_by_direction_mₑ": {"along c": 1.8, "along b": 3.9, "normal to the bc plane": 20}, "hole_density_of_states_mass_mₑ": 4.0, "effective_density_of_valence_states_at_300_K_per_cm3": 2e+20, "distance_to_the_next_valence_band_of_its_spin_eV": 0.47}, "ground_state": {"method": "r²SCAN+U", "program": "dft", "energy_above_hull_meV_per_atom": 2, "magnetic_order": "antiferromagnetic", "kind_of_order_is_decided_in_this_method": false}, "notes_on_the_results": {"notes": ["The gap of these bands, 0.52 eV, is well under HSE06's, 2.52, but HSE06 can overstate the gaps of such compounds, so either may be the nearer.", "The real crystal may be a metal, without these band edges.", "The magnetic cell is twice as large as the crystal's primitive cell. That folds the bands, so the next band can be the same one, brought from another wavevector.", "The remaining notes are on the crystal's structure and ground state.", "The magnetic order is undecided, since the lowest states are too close to rank with confidence.", "The gap depends on the order: in r²SCAN+U and on the same k-points, another state, with a net moment of 1.0 μB per formula unit, has a gap that is 0.10 eV narrower.", "The crystal has moments on Cu, which has no U, and in our tests on such compounds the gap in r²SCAN+U was typically a third of HSE06's."], "on_the_method": {"known_error": "We have no test on magnets or on bands as narrow as its electrons' and holes', whose masses depend strongly on the functional and the U, and whose real carriers often hop as small polarons."}}, "run_times": {"this_property": ["r²SCAN+U single point with band energies, 5 runs (24 atoms, 144 k-points, spin-polarised): from 32 s (bands at 63 k-points) to 73 s (bands at 320 k-points) on 16 vCPUs (AMD EPYC), summing to 4.8 min.", "BoltzTraP2, band interpolation and Boltzmann transport (24 atoms, 4 bands, 458 irreducible k-points): 4 s on 4 vCPUs (AMD EPYC).", "Together these used 77 vCPU-minutes."]}}